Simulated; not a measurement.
{"formula": "LiCl", "space_group": "P6_3mc", "property": "infrared spectrum", "method": {"name": "r²SCAN, from the harmonic vibrations at Γ and the Born charges", "program": "dft", "known_error": "In our tests of r²SCAN on 200 measured infrared and Raman lines of 41 crystals, half of the frequencies were within 1.6% and nine in ten within 7%, soft ones worst, but no intensity was compared with a measurement."}, "notes": ["By symmetry, the optical modes are 2E2, seen in Raman spectra alone; A1 + E1, seen in both Raman and infrared spectra; and 2B1, seen in neither.", "Only a few kinds of bond are examined in naming a mode's motion, so it may also stretch others.", "The lines are at their harmonic, transverse frequencies. Stability away from Γ wasn't calculated. Intensities are areas, averaged over directions and for a mole of the formula as it's written. A relative one has the largest as 100, and is null where symmetry forbids the line. Brackets give the direction of the field that is absorbed. Only the main shares of the kinetic energy are given.", "The remaining notes are on the crystal's structure and ground state.", "The gap of a halide in r²SCAN is typically 25 to 35% too narrow, by our tests."], "structure": {"cell": {"a": 3.895, "c": 6.227}, "sites": [["Li", "2b", "1/3", "2/3", 0], ["Cl", "2b", "1/3", "2/3", 0.3811]], "relaxed_in": "r²SCAN", "starting_structure": "a calculated one from the Materials Cloud three-dimensional crystals database, as copied in the data set Massive Atomic Diversity"}, "values": {"infrared_active_lines": 2, "strongest_line_cm-1": 330, "its_intensity_km_per_mol": 344, "total_intensity_km_per_mol": 523, "highest_polar_longitudinal_frequency_cm-1": 445, "lines": [{"frequency_cm-1": 75, "symmetry": "E2", "relative_intensity": null, "raman_active": true, "kinetic_energy": "Cl 85%, Li 15%"}, {"frequency_cm-1": 191, "symmetry": "B1", "relative_intensity": null, "raman_active": false, "kinetic_energy": "Cl 99%"}, {"frequency_cm-1": 312, "symmetry": "A1 (∥ c)", "relative_intensity": 52, "raman_active": true, "kinetic_energy": "Li 84%, Cl 16%", "motion": "stretches Li–Cl"}, {"frequency_cm-1": 325, "symmetry": "E2", "relative_intensity": null, "raman_active": true, "kinetic_energy": "Li 85%, Cl 15%", "motion": "stretches Li–Cl"}, {"frequency_cm-1": 330, "symmetry": "E1 (⊥ c)", "relative_intensity": 100, "raman_active": true, "kinetic_energy": "Li 84%, Cl 16%", "motion": "stretches Li–Cl"}, {"frequency_cm-1": 375, "symmetry": "B1", "relative_intensity": null, "raman_active": false, "kinetic_energy": "Li 99%", "motion": "stretches Li–Cl"}]}, "measured": ["Measured on LiCl (NaCl type, Fm-3m): zone-centre LO phonon 398 cm⁻¹ (infrared reflectivity oscillator fit).", "Measured on LiCl (Fm-3m): zone-centre LO phonon 398 cm⁻¹ (derived from TO frequency and measured dielectric constants, Lyddane-Sachs-Teller relation)."], "ground_state": {"method": "r²SCAN", "program": "dft", "energy_above_hull_meV_per_atom": 0, "magnetic_order": "none"}, "notes_on_the_results": {"notes": ["The Born charges, as means over directions and each element's atoms, are 1.02 for Li and −1.02 for Cl."]}, "run_times": {"this_property": ["r²SCAN DFPT Γ-point phonons, permittivity and Born charges with their ground state (4 atoms, 144 k-points, further k-points of its own for the field's response): 12 s on 4 vCPUs (Intel Xeon 6975P-C)."]}}